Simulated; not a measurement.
{"subject": "A step of wet etching: the Si–O bond of Si(OH)₃–OB(OH)₂, attacked in water by F⁻ with NH₄⁺, with 3 further water molecules", "context": "The cluster is a free molecule that stands for one site of borosilicate glass, with no lattice to hold it. The etchant is met in ammonium fluoride. Clusters and etchants are crossed systematically, so this needn't be a workable etch, and one step's rate isn't a film's etch rate.", "cluster_smiles": "OB(O)[O:2][Si:1](O)(O)O", "etchant_smiles": "[F-:3].[NH4+]", "numbered_atoms": "1 is the centre, 2 leaves it, and 3 or an atom like it attacks. Protons on N, O, S and halogens are free to move, so the names are of the starting forms.", "total_charge": 0, "method": {"search": "A learned potential (OrbMol-v2), with a correction for the solvent that we fitted to DFT, searched at random for the complexes, intermediates and saddles, with protons passing directly or by way of the other molecules. It kept only paths on which the named etchant breaks the named bond, though a water may bind the centre too, and which leave the cluster's other bonds whole. So an attack by another of the molecules, on another bond or on a capping group may be faster. Most of that search ran on a quicker network that we taught to copy the potential, which then refined the lowest. All structures are closed shells, so no path by way of radicals, or of the solid's own electrons and holes, was searched.", "structures_and_vibrations": "B3LYP-D4 in PySCF, in a C-PCM continuum of water with SMD's radii (but at least 2 Å for metals), then converged the lowest candidates, followed each saddle downhill to both its ends by relaxations in short steps, and gave the vibrations, by differences of its forces. Its basis is def2-SVP on H to F, and def2-TZVP on heavier atoms without the main groups' f functions, with diffuse functions on N, chalcogens and halogens. Every structure, vibration and energy here is from DFT or beyond. ", "energies": "Final energies are single points by PySCF, in the def2-TZVPD basis with density fitting, in SMD's continuum of water at 25 °C, with SMD18's radii for Br and I and at least 2 Å for each metal. Elements past Kr have def2's scalar-relativistic core potentials, and there is no other relativity, no spin–orbit coupling and no counterpoise correction. The second continuum is C-PCM, with 1.2 times the van der Waals radii (1.32 Å for H, and at least 2.4 Å for metals) and no surface tensions. The values in a vacuum are on the same structures. There most ions with two or more negative charges don't bind their last electrons, which only the basis holds in. CCSD(T) is a composite estimate of its basis limit in a vacuum, with ωB97M-V's solvation energy added: Hartree–Fock in quadruple zeta, MP2's correlation extrapolated from triple and quadruple zeta (both by PySCF), and Psi4's DLPNO-CCSD(T) less its local MP2 in triple zeta, with its normal cut-offs, but for a tight one on pairs and looser ones on triples. The bases are jun-cc-pV(n+d)Z for H, B to F and Al to Cl, cc-pwCVnZ for the d block, and aug-cc-pwCVnZ less its highest diffuse shell for the heavier p block, with core potentials from Cu on. The d block's outer cores and the heavier p block's d shells are correlated, and other cores are frozen. On 14 small reactions of ours, the local approximation was 0.014 eV (0.6% of their mean size) from canonical CCSD(T) on average, and at most 0.04 eV (3%), and bound every complex a little too weakly.", "charges_and_bond_orders": "Charges, Wiberg's bond orders (both in intrinsic atomic orbitals) and frontier levels are ωB97M-V's in SMD. Atoms are numbered by their lines in that point's own structure, and angles are in degrees.", "free_energies": "A free energy adds to each method's energy the zero-point and thermal terms of a rigid rotor and harmonic oscillator, with Grimme's free-rotor entropy for soft modes, at 1 mol/L. Each state is the lowest arrangement that was found for it, with no symmetry number or entropy of conformers, so values are for one bond. Changes of conformer and of hydrogen bonds, the moves of protons away from an intermediate's centre or within the reactants' and products' complexes, and a metal's uptake of water are all taken to be fast.", "barriers_and_rates": "The barrier is the largest rise in free energy along the path, from the separate reactants, their complex, or any intermediate that is reached before that rise's top. B3LYP-D4, with estimated thermal terms, judges which minima off the path are so reached. But where such a minimum seemed deep enough to raise the barrier, and its way in lay within about 30 kJ/mol of that top, ωB97M-V at 25 °C settles it for all methods. Every method's barrier is along the path that is lowest by ωB97M-V, which needn't be its own lowest. Rates are Eyring's, with no tunnelling or recrossing. The continuum is that of pure water at 25 °C at every temperature, which is a rough stand-in for a hot or concentrated bath, and its own entropy is counted in the energy. Bringing molecules together costs a gas's entropy here, so a barrier from the separate reactants probably grows too fast with temperature, by roughly 15 kJ/mol in 100 K, and these rates give no reliable activation energy."}, "known_errors": "These calculations missed their check against measurements, in every method. On 31 measured rates of molecules in water, ωB97M-V's barriers are 13 kJ/mol (17%) off on average, which is over a hundredfold in rate. It orders 49 of 53 clearly different pairs of molecules' rates rightly, but its differences are about as far off as the measured ones are large. Against 19 etch rates of Si, Ge and their compounds, each taken as one site's barrier, it's 27 kJ/mol (30%) off, and orders only 16 of 21 clear pairs rightly, so it doesn't predict selectivities. Its 22 activation energies are 30 kJ/mol (51%) too low on average. No molecule tested an oxidation, fluoride's attack on Si, or any bond of Si or Ge but Si–O, and nothing tested HfO₂, ZrO₂, a low-k film or any III–V compound but AlN. For Si–O bonds, ωB97M-V's barriers are 13 kJ/mol (19%) too high on average for four methylsiloxanes with H₃O⁺ and OH⁻, but 30 (30%) too low against six etch rates of silica. In our own tests, three new searches in place of the one, with an earlier and less thorough way of following them up, moved 102 barriers by 4 kJ/mol (6%) on average, 13 of them by over 10, and by at most 26. Converging and vibrating the structures again in a triple-zeta basis on every atom moved 21 smaller cases' barriers by 1.2 kJ/mol (1.4%) on average, and by at most 4. The forces leave out the grid's response. Adding it, on a finer grid, moved 34 structures' free energies by 0.3 kJ/mol on average (0.4% of a typical barrier), and by at most 3.", "separate_reactants": {"about": "The zero of every level is the cluster alone at 1 mol/L, and the etchant together with its waters at 1 mol/L, each in the continuum. That leaves out the coming together of F⁻ and NH₄⁺ from a dilute bath, whose free energy is −6 kJ/mol by ωB97M-V at 1 mol/L, from three waters round each. The etchant's waters are arranged as in a further search, for forms with fewer hydrogen bonds, whose softer vibrations lower the free energy. ", "cluster": {"centre": "Si5", "centre's_charge": 1.98, "centre's_neighbours": [{"atoms": "Si5–O4", "group": "O(B), which leaves", "length_ang": 1.634, "bond_order": 0.67, "charge": -0.89, "hydrogen_bonds_accepted": 0}, {"atoms": "Si5–O6", "group": "OH", "length_ang": 1.635, "bond_order": 0.75, "charge": -0.91, "hydrogen_bonds_accepted": 0, "angle_from_the_leaving_atom": 105}, {"atoms": "Si5–O7", "group": "OH", "length_ang": 1.631, "bond_order": 0.76, "charge": -0.91, "hydrogen_bonds_accepted": 0, "angle_from_the_leaving_atom": 113}, {"atoms": "Si5–O8", "group": "OH", "length_ang": 1.629, "bond_order": 0.76, "charge": -0.91, "hydrogen_bonds_accepted": 0, "angle_from_the_leaving_atom": 109}], "highest_filled_eV": -11.565, "lowest_empty_eV": 0.49}, "etchant_with_its_waters": {"molecules": "F⁻ + NH₄⁺ + 3 H₂O", "highest_filled_eV": -11.274, "imaginary_modes_counted_as_real_per_cm": ["50i", "33i", "23i", "15i"]}}, "mechanism": "associative: the centre takes a new group, and the bond breaks afterwards", "lowest_path_found": [{"point": "the reactants' complex", "molecules": "BSiH₅O₆ + F⁻ + NH₄⁺ + 3 H₂O", "free_energy_at_25_C_kJ_per_mol": {"ωB97M-V": 17.5, "PBE0-D3(BJ)": 10.1, "r²SCAN-D4": 6.6, "LC-ωPBE-D3(BJ)": 22.5, "ωB97M-V in C-PCM": 9.6}, "energy_without_thermal_terms_by_ωB97M-V_kJ_per_mol": -71.7, "centre": "Si5", "centre's_charge": 1.95, "centre's_neighbours": [{"atoms": "Si5–O4", "group": "O(B), which leaves", "length_ang": 1.636, "bond_order": 0.67, "charge": -0.87, "hydrogen_bonds_accepted": 0}, {"atoms": "Si5–O6", "group": "OH", "length_ang": 1.622, "bond_order": 0.79, "charge": -0.93, "hydrogen_bonds_accepted": 0, "angle_from_the_leaving_atom": 109}, {"atoms": "Si5–O7", "group": "OH", "length_ang": 1.629, "bond_order": 0.78, "charge": -0.94, "hydrogen_bonds_accepted": 0, "angle_from_the_leaving_atom": 110}, {"atoms": "Si5–O8", "group": "OH", "length_ang": 1.644, "bond_order": 0.72, "charge": -0.91, "hydrogen_bonds_accepted": 1, "angle_from_the_leaving_atom": 109}]}, {"point": "saddle 1", "what": "Between the two ends of its descents, Si5–F9 forms.", "unstable_mode_per_cm": "202i", "that_mode_mostly_changes": ["Si5–F9"], "free_energy_at_25_C_kJ_per_mol": {"ωB97M-V": 51.4, "PBE0-D3(BJ)": 51.5, "r²SCAN-D4": 47.4, "LC-ωPBE-D3(BJ)": 59.7, "ωB97M-V in C-PCM": 40.3}, "energy_without_thermal_terms_by_ωB97M-V_kJ_per_mol": -39.5, "centre": "Si5", "centre's_charge": 1.92, "centre's_neighbours": [{"atoms": "Si5–O4", "group": "O(B), which leaves", "length_ang": 1.633, "bond_order": 0.69, "charge": -0.88, "hydrogen_bonds_accepted": 0}, {"atoms": "Si5–O6", "group": "OH", "length_ang": 1.658, "bond_order": 0.71, "charge": -0.89, "hydrogen_bonds_accepted": 1, "angle_from_the_leaving_atom": 115}, {"atoms": "Si5–O7", "group": "OH", "length_ang": 1.643, "bond_order": 0.76, "charge": -0.91, "hydrogen_bonds_accepted": 0, "angle_from_the_leaving_atom": 119}, {"atoms": "Si5–O8", "group": "OH", "length_ang": 1.686, "bond_order": 0.64, "charge": -0.88, "hydrogen_bonds_accepted": 2, "angle_from_the_leaving_atom": 96}, {"atoms": "Si5–F9", "group": "F", "length_ang": 2.272, "bond_order": 0.2, "charge": -0.71, "hydrogen_bonds_accepted": 1, "angle_from_the_leaving_atom": 87}]}, {"point": "intermediate 1", "what": "an adduct", "molecules": "BSiH₅O₆F⁻ + NH₄⁺ + 3 H₂O", "free_energy_at_25_C_kJ_per_mol": {"ωB97M-V": 20.8, "PBE0-D3(BJ)": 22.3, "r²SCAN-D4": 18.2, "LC-ωPBE-D3(BJ)": 29.9, "ωB97M-V in C-PCM": 6.6}, "energy_without_thermal_terms_by_ωB97M-V_kJ_per_mol": -74.4, "centre": "Si5", "centre's_charge": 1.92, "centre's_neighbours": [{"atoms": "Si5–O4", "group": "O(B), which leaves", "length_ang": 1.73, "bond_order": 0.53, "charge": -0.89, "hydrogen_bonds_accepted": 0}, {"atoms": "Si5–O6", "group": "OH", "length_ang": 1.687, "bond_order": 0.67, "charge": -0.88, "hydrogen_bonds_accepted": 1, "angle_from_the_leaving_atom": 89}, {"atoms": "Si5–O7", "group": "OH", "length_ang": 1.688, "bond_order": 0.67, "charge": -0.9, "hydrogen_bonds_accepted": 1, "angle_from_the_leaving_atom": 92}, {"atoms": "Si5–O8", "group": "OH", "length_ang": 1.69, "bond_order": 0.66, "charge": -0.89, "hydrogen_bonds_accepted": 1, "angle_from_the_leaving_atom": 90}, {"atoms": "Si5–F9", "group": "F", "length_ang": 1.752, "bond_order": 0.47, "charge": -0.66, "hydrogen_bonds_accepted": 0, "angle_from_the_leaving_atom": 178}]}, {"point": "saddle 2", "what": "Between the two ends of its descents, Si5–O4 breaks.", "unstable_mode_per_cm": "156i", "that_mode_mostly_changes": ["O4–Si5"], "free_energy_at_25_C_kJ_per_mol": {"ωB97M-V": 60.4, "PBE0-D3(BJ)": 60.1, "r²SCAN-D4": 53.8, "LC-ωPBE-D3(BJ)": 70.8, "ωB97M-V in C-PCM": 53.8}, "energy_without_thermal_terms_by_ωB97M-V_kJ_per_mol": -30.4, "centre": "Si5", "centre's_charge": 1.94, "centre's_neighbours": [{"atoms": "Si5–O4", "group": "O(B), which leaves", "length_ang": 2.286, "bond_order": 0.22, "charge": -0.87, "hydrogen_bonds_accepted": 2}, {"atoms": "Si5–O6", "group": "OH", "length_ang": 1.643, "bond_order": 0.75, "charge": -0.93, "hydrogen_bonds_accepted": 0, "angle_from_the_leaving_atom": 84}, {"atoms": "Si5–O7", "group": "OH", "length_ang": 1.654, "bond_order": 0.73, "charge": -0.92, "hydrogen_bonds_accepted": 0, "angle_from_the_leaving_atom": 82}, {"atoms": "Si5–O8", "group": "OH", "length_ang": 1.642, "bond_order": 0.75, "charge": -0.93, "hydrogen_bonds_accepted": 0, "angle_from_the_leaving_atom": 87}, {"atoms": "Si5–F9", "group": "F", "length_ang": 1.655, "bond_order": 0.54, "charge": -0.63, "hydrogen_bonds_accepted": 0, "angle_from_the_leaving_atom": 176}]}, {"point": "the products' complex", "molecules": "SiH₂O₃F⁻ + BH₃O₃ + NH₄⁺ + 3 H₂O", "free_energy_at_25_C_kJ_per_mol": {"ωB97M-V": 35.1, "PBE0-D3(BJ)": 24.7, "r²SCAN-D4": 24.2, "LC-ωPBE-D3(BJ)": 41.7, "ωB97M-V in C-PCM": 24.5}, "energy_without_thermal_terms_by_ωB97M-V_kJ_per_mol": -51.9, "centre": "Si5", "centre's_charge": 1.94, "centre's_neighbours": [{"atoms": "Si5–O4", "group": "OH(B), which leaves", "length_ang": 3.663, "bond_order": 0, "charge": -0.77, "hydrogen_bonds_accepted": 1}, {"atoms": "Si5–O6", "group": "O", "length_ang": 1.573, "bond_order": 0.99, "charge": -1.08, "hydrogen_bonds_accepted": 2}, {"atoms": "Si5–O7", "group": "OH", "length_ang": 1.644, "bond_order": 0.72, "charge": -0.92, "hydrogen_bonds_accepted": 1}, {"atoms": "Si5–O8", "group": "OH", "length_ang": 1.653, "bond_order": 0.69, "charge": -0.89, "hydrogen_bonds_accepted": 1}, {"atoms": "Si5–F9", "group": "F", "length_ang": 1.629, "bond_order": 0.6, "charge": -0.6, "hydrogen_bonds_accepted": 0}]}], "barrier": {"at_25_C_kJ_per_mol": {"ωB97M-V": 60.4, "PBE0-D3(BJ)": 60.1, "r²SCAN-D4": 53.8, "LC-ωPBE-D3(BJ)": 70.8, "ωB97M-V in C-PCM": 53.8}, "range_over_the_methods_kJ_per_mol": 17.0, "that_range_as_percent_of_ωB97M-V's_barrier": 28, "by_ωB97M-V_it_runs": "from the separate reactants to saddle 2", "its_parts_by_ωB97M-V_kJ_per_mol": {"energy_in_a_vacuum": -66.2, "the_continuum": 35.8, "zero_point_energy": 21.3, "thermal_enthalpy": -9.8, "minus_T_times_entropy": 79.3}, "the_same_rise_by_the_structures'_B3LYP-D4_kJ_per_mol": 66.2}, "rates": [{"celsius": 25, "barrier_by_ωB97M-V_kJ_per_mol": 60.4, "log10_of_the_rate_per_second_with_1_mol_per_L_of_etchant_with_its_parts_together": {"ωB97M-V": 2.2, "PBE0-D3(BJ)": 2.3, "r²SCAN-D4": 3.4, "LC-ωPBE-D3(BJ)": 0.4, "ωB97M-V in C-PCM": 3.4}}, {"celsius": 80, "barrier_by_ωB97M-V_kJ_per_mol": 73.9, "log10_of_the_rate_per_second_with_1_mol_per_L_of_etchant_with_its_parts_together": {"ωB97M-V": 1.9, "PBE0-D3(BJ)": 2.0, "r²SCAN-D4": 2.9, "LC-ωPBE-D3(BJ)": 0.4, "ωB97M-V in C-PCM": 2.9}}], "net_reaction": {"about": "That bond's reaction with the neutral reagent, between separate molecules in the continuum with no explicit water, each at 1 mol/L but for water, which is pure. Against eight measured equilibria, ωB97M-V's net reactions are 28 kJ/mol (109%) too favourable for the four in which HF replaces a borate's OH, and 6 (47%) off on average for the rest. Against the NBS tables (Wagman et al., J. Phys. Chem. Ref. Data 11, Suppl. 2, 1982), ωB97M-V in SMD hydrates a lone HF 14 kJ/mol (43%) too weakly, and a water 4 kJ/mol (16%) too strongly, which by itself makes the side with HF too high.", "smiles": "F + OB(O)O[Si](O)(O)O >> OB(O)O + O[Si](O)(O)F", "free_energy_at_25_C_kJ_per_mol": {"ωB97M-V": -44.6, "PBE0-D3(BJ)": -44.4, "r²SCAN-D4": -47.5, "LC-ωPBE-D3(BJ)": -43.7, "CCSD(T)": -44.7, "ωB97M-V in C-PCM": -41.3}, "energy_without_thermal_terms_by_ωB97M-V_kJ_per_mol": -35.8}, "other_saddles_or_held_points": {"about": "These are the structures' own B3LYP-D4 energies, with no thermal terms, above the reactants' complex. None is on the paths above.", "list": [{"between": ["the products' complex", "an adduct"], "is_a_saddle": true, "energy_kJ_per_mol": 75.8, "changing_bonds_ang": ["O–Si 2.21"]}, {"between": ["intermediate 1", "an adduct"], "is_a_saddle": true, "energy_kJ_per_mol": 80.9, "changing_bonds_ang": ["O–Si 1.94", "O–H 1.14", "N–H 1.61", "O–H 1.04", "O–H 1.29"]}]}, "starts_in_the_search": 8540, "series": ["Si(OH)₃ bound to a glass's dopant through O, in which what changes is the group that leaves", "Si(OH)₃–OB(OH)₂ with each etchant"], "structures_ang": {"the separate cluster": ["O 2.422 1.452 0.560", "B 1.533 0.458 0.258", "O 1.956 -0.838 0.142", "O 0.203 0.745 0.060", "Si -1.135 -0.137 -0.262", "O -1.400 -1.011 1.094", "O -0.992 -1.056 -1.603", "O -2.360 0.864 -0.652", "H 2.009 2.328 0.617", "H 2.907 -0.954 0.293", "H -2.158 -1.614 1.121", "H -0.351 -1.783 -1.606", "H -2.633 1.546 -0.021"], "the reactants' complex": ["O -2.236 0.141 0.967", "B -1.265 0.735 1.717", "O -1.457 0.892 3.072", "O -0.074 1.200 1.224", "Si 0.800 1.641 -0.086", "O 2.320 1.968 0.375", "O 0.189 2.999 -0.748", "O 0.817 0.398 -1.162", "F -1.624 -0.323 -1.528", "N -0.831 -2.716 -0.522", "O 3.482 -0.231 1.447", "O 1.942 -1.900 -0.210", "O -2.035 2.249 -2.125", "H -2.020 0.003 0.008", "H -2.306 0.536 3.374", "H 2.808 1.221 0.814", "H -0.648 2.862 -1.265", "H -0.093 0.064 -1.413", "H 2.998 -0.938 0.961", "H -0.971 -3.523 -1.138", "H -1.314 -2.885 0.368", "H 0.187 -2.579 -0.346", "H -1.213 -1.845 -0.969", "H 3.250 -0.358 2.379", "H 1.637 -1.077 -0.667", "H 2.518 -2.351 -0.846", "H -2.000 1.274 -1.968", "H -2.862 2.542 -1.713"], "saddle 1": ["O 2.038 1.942 -0.394", "B 1.418 1.099 -1.274", "O 2.019 0.836 -2.470", "O 0.200 0.541 -0.932", "Si -0.885 -0.593 -1.382", "O -0.316 -2.150 -1.383", "O -2.078 -0.165 -2.429", "O -1.751 -0.594 0.065", "F 0.222 -0.674 -3.365", "N 0.232 -0.670 2.158", "O -2.025 1.986 1.116", "O 0.574 2.160 1.899", "O 1.842 -2.267 0.448", "H 1.527 2.065 0.443", "H 1.417 0.220 -2.986", "H 0.132 -2.332 -2.228", "H -1.745 -0.153 -3.342", "H -2.537 -1.157 0.111", "H 0.952 -1.245 1.669", "H -0.635 -0.710 1.590", "H 0.061 -1.043 3.096", "H 0.528 0.325 2.217", "H -2.021 1.064 0.770", "H -2.683 1.987 1.827", "H -0.390 2.223 1.672", "H 0.746 2.844 2.563", "H 1.119 -2.372 -0.209", "H 2.041 -3.166 0.751"], "intermediate 1": ["O -0.326 0.573 -2.856", "B 0.331 0.414 -1.653", "O 1.301 1.360 -1.361", "O 0.068 -0.588 -0.784", "Si -1.251 -1.676 -0.524", "O -0.175 -2.781 0.160", "O -1.617 -1.715 -2.172", "O -2.015 -0.537 0.464", "F -2.564 -2.796 -0.220", "N -0.530 1.558 1.569", "O 2.178 0.709 1.174", "O -0.275 3.565 -0.503", "O 2.116 -1.995 1.396", "H -0.960 -0.169 -2.952", "H 1.716 1.171 -0.486", "H -0.599 -3.582 0.499", "H -2.399 -2.239 -2.398", "H -2.847 -0.842 0.854", "H -1.127 0.784 1.196", "H 0.459 1.239 1.607", "H -0.572 2.374 0.926", "H -0.850 1.832 2.503", "H 2.959 1.058 1.629", "H 2.223 -0.281 1.261", "H 0.246 4.348 -0.269", "H 0.365 2.949 -0.920", "H 1.297 -2.295 0.924", "H 2.847 -2.436 0.937"], "saddle 2": ["O -0.647 -2.150 -2.181", "B -0.860 -1.101 -1.276", "O -2.176 -0.773 -1.029", "O 0.213 -0.514 -0.712", "Si 2.411 -0.834 -1.253", "O 2.681 -0.471 0.327", "O 2.091 0.382 -2.327", "O 1.999 -2.371 -1.657", "F 4.013 -0.949 -1.652", "N 0.144 2.085 0.087", "O 0.370 -0.833 1.927", "O -0.963 1.402 2.658", "O -2.941 1.154 0.768", "H -1.457 -2.578 -2.494", "H -2.326 -0.059 -0.364", "H -0.481 2.661 -0.485", "H 1.159 0.644 -2.354", "H 1.048 -2.518 -1.846", "H -0.176 2.103 1.072", "H 1.946 -0.563 0.964", "H 0.127 1.076 -0.256", "H 1.096 2.460 0.023", "H 0.116 -0.814 0.964", "H 0.212 -1.741 2.228", "H -0.488 0.536 2.601", "H -0.966 1.662 3.591", "H -2.353 1.246 1.554", "H -3.793 0.856 1.120"], "the products' complex": ["O -0.110 -1.055 -4.097", "B 0.370 -0.360 -3.003", "O 1.714 -0.399 -2.740", "O -0.565 0.308 -2.264", "Si 1.443 1.427 0.588", "O 0.102 1.709 -0.183", "O 1.370 0.372 1.847", "O 2.583 0.829 -0.448", "F 2.073 2.794 1.210", "N -1.814 -1.281 -0.168", "O -0.720 0.759 3.485", "O -2.091 1.207 1.174", "O 0.630 -2.166 0.955", "H 0.589 -1.521 -4.578", "H 2.011 0.070 -1.927", "H -0.238 0.859 -1.479", "H 0.643 0.503 2.519", "H 3.424 0.497 -0.098", "H -2.557 -1.981 -0.249", "H -1.558 -0.910 -1.099", "H -2.126 -0.473 0.409", "H -0.955 -1.700 0.261", "H -1.018 -0.061 3.908", "H -1.364 0.925 2.752", "H -1.288 1.495 0.635", "H -2.772 1.883 1.043", "H 0.976 -1.308 1.294", "H 1.248 -2.423 0.254"]}, "run_times": ["search by a learned potential (OrbMol-v2) plus a model of solvation (28 atoms): 1,054 s on 32 vCPUs (AMD EPYC).", "convergence of saddles, with the descents to their ends, by B3LYP-D4 in C-PCM water, in PySCF, 4 runs (28 atoms): 718 to 1,302 s each on 8 vCPUs (AMD EPYC, Intel Xeon).", "relaxation of the lowest candidates by B3LYP-D4 in C-PCM water, in PySCF, 3 runs (28 atoms): 519 to 968 s each on 8 vCPUs (AMD EPYC).", "vibrations by B3LYP-D4 in C-PCM water, in PySCF, 6 runs (13 to 28 atoms): 165 to 1,229 s each on 16 vCPUs (AMD EPYC, Intel Xeon).", "def2-TZVPD single points in PySCF, in four functionals in SMD water, and in ωB97M-V also in C-PCM and a vacuum, 7 runs (28 atoms): 583 to 783 s each on 8 vCPUs (AMD EPYC, Intel Xeon).", "search by a learned potential (OrbMol-v2) plus a model of solvation, 2 runs (13 to 15 atoms): 172 to 397 s each on 16 vCPUs (AMD EPYC).", "relaxation of the lowest candidates by B3LYP-D4 in C-PCM water, in PySCF, 5 runs (2 to 15 atoms): 12 to 233 s each on 4 vCPUs (AMD EPYC).", "vibrations by B3LYP-D4 in C-PCM water, in PySCF, 4 runs (2 to 15 atoms): 7 to 250 s each on 4 vCPUs (AMD EPYC).", "search by a learned potential (OrbMol-v2) plus a model of solvation, 3 runs (2 to 8 atoms): 11 to 184 s each on 4 vCPUs (AMD EPYC).", "def2-TZVPD single points in PySCF, in four functionals in SMD water, and in ωB97M-V also in C-PCM and a vacuum, 5 runs (2 to 15 atoms): 11 to 234 s each on 4 vCPUs (AMD EPYC)."]}